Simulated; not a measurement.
{"formula": "Ba3CuTa2O9", "space_group": "C2/m", "property": "altermagnetism and spin splitting", "method": {"name": "r²SCAN+U (U = 3 eV on Cu)", "program": "dft", "known_error": "Its classing of a given order agreed with a second analysis for all 137 antiferromagnets in our tests, so it is as sure as the calculated order and structure."}, "notes": ["These values belong to the calculated collinear order, which may well not be the real one, and another order would have others.", "The values leave out spin–orbit coupling.", "The remaining notes are on the crystal's structure and ground state.", "In our tests on ten oxides and oxychlorides of divalent Cu, the gap in r²SCAN with a U missed measured ones by 0.4 eV on average, and was from 1.0 too narrow to 0.4 too wide.", "r²SCAN+U can choose the wrong magnetic order, or give one to a crystal that really has none.", "With a U, an order of the d orbitals can distort a crystal far more than it really does."], "structure": {"cell": {"a": 10.224, "b": 5.67, "c": 7.13, "beta": 93.6}, "sites": [["Ba", "2a", 0, 0, 0], ["Ba", "4i", 0.3307, 0, 0.6613], ["Cu", "2c", 0, 0, 0.5], ["Ta", "4i", 0.3385, 0, 0.1754], ["O", "2b", 0, 0.5, 0], ["O", "4e", 0.25, 0.25, 0], ["O", "4i", 0.1886, 0, 0.3189], ["O", "8j", 0.0766, 0.2514, 0.6749]], "relaxed_in": "r²SCAN+U (U = 3 eV on Cu)", "starting_structure": "a calculated one from the Open Quantum Materials Database"}, "values": {"is_altermagnet": false, "largest_spin_moment_within_a_sphere_μB": 0.75}, "ground_state": {"method": "r²SCAN+U", "program": "dft", "energy_above_hull_meV_per_atom": 0, "magnetic_order": "antiferromagnetic"}, "notes_on_the_results": {"notes": ["In the calculated order, spins are parallel out to 5.67 Å, and opposed in all of the Cu–Cu pairs at 5.85 Å and in none at 7.13 Å. The real crystal's pattern can be another.", "It isn't an altermagnet, since a translation takes one spin's atoms to the other's, which makes the two spins' bands the same at every k-point. None of the orders that were searched is one.", "The remaining notes are on the crystal's structure and ground state.", "The crystal's relaxation began in space group P-3m1 with 15 atoms in the primitive cell, and didn't keep that symmetry."]}}